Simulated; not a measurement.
{"formula": "CsAgSnCl6", "space_group": "P312", "property": "band gap", "method": {"name": "HSE06, without phonons or spin–orbit coupling, but for the values that name the coupling", "program": "dft", "known_error": "In our tests on 80 compounds of Cu or Ag, HSE06 missed the measured gap by 0.35 eV on average, and was usually too narrow."}, "notes": ["The change that spin–orbit coupling makes to the gap is from HSE06 made self-consistent with it.", "Coordinates of k are in the reciprocal axes of the conventional cell."], "structure": {"cell": {"a": 6.766, "c": 7.59}, "sites": [["Cs", "1a", 0, 0, 0], ["Ag", "1d", "1/3", "2/3", 0.5], ["Sn", "1f", "2/3", "1/3", 0.5], ["Cl", "6l", 0.3798, 0.0313, 0.6882]], "relaxed_in": "r²SCAN+rVV10", "starting_structure": "a calculated one from the Alexandria database"}, "values": {"band_gap_eV": 3.3, "gap_type": "direct", "valence_top_at": "Γ", "conduction_bottom_at": "Γ", "least_direct_gap_eV": 3.3, "band_gap_with_spin_orbit_eV": 3.27, "least_direct_gap_with_spin_orbit_eV": 3.27}, "ground_state": {"method": "r²SCAN+rVV10", "program": "dft", "energy_above_hull_meV_per_atom": 63, "band_gap_eV": 2.25, "band_gap_with_spin_orbit_eV": 2.21, "magnetic_order": "none"}, "notes_on_the_results": {"notes": ["The valence bands are as high at a point near k = (0.33, 0.33, 0.26), to within 0.01 eV."]}, "run_times": {"this_property": ["HSE06 single point with band energies, 2 runs (9 atoms): 28 s (3×3×3 k-mesh, bands at 2 k-points) and 60 s (48 k-points, bands at 5 k-points) on 16 vCPUs (Intel Xeon).", "HSE06+SOC single point with band energies (9 atoms, 3×3×3 k-mesh, bands at 2 k-points): 4.0 min on 16 vCPUs (Intel Xeon).", "Together these used 88 vCPU-minutes."]}}